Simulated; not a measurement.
{"formula": "KNaMgTe2", "space_group": "I-4m2", "property": "band gap", "method": {"name": "HSE06, without phonons or spin–orbit coupling, but for the values that name the coupling", "program": "dft", "known_error": "In our tests on 150 semiconductors to which it gave 1 to 4 eV, HSE06 missed the measured gap by 0.3 eV on average, and was up to about 1 eV too narrow in ionic ones."}, "notes": ["HSE06's band edges were sought on its k-mesh, at points where the ground state's bands lie at or near their edges, and where its own levels pointed to a narrower gap. So a place that symmetry doesn't fix is usually taken from those bands, and is only rough.", "The change that spin–orbit coupling makes to the gap is from HSE06 made self-consistent with it.", "In our tests on 16 gaps under 4 eV, HSE06 with the coupling was 0.2 eV narrower than measured on average, and it can be 1 eV narrower in an ionic crystal.", "Coordinates of k are in the reciprocal axes of the conventional cell."], "values": {"band_gap_eV": 2.53, "gap_type": "indirect", "valence_top_at": "near k = (0.17, 0.17, 0)", "conduction_bottom_at": "Γ", "least_direct_gap_eV": 2.68, "least_direct_gap_at": "Γ", "band_gap_with_spin_orbit_eV": 2.4, "least_direct_gap_with_spin_orbit_eV": 2.49}, "structure": {"cell": {"a": 4.686, "c": 15.121}, "sites": [["K", "2a", 0, 0, 0], ["Na", "2c", 0, 0.5, 0.25], ["Mg", "2d", 0, 0.5, 0.75], ["Te", "4e", 0, 0, 0.364]], "relaxed_in": "r²SCAN+rVV10", "starting_structure": "a calculated one from the Alexandria database"}, "ground_state": {"method": "r²SCAN+rVV10", "program": "dft", "energy_above_hull_meV_per_atom": 65, "band_gap_eV": 2.32, "band_gap_with_spin_orbit_eV": 2.2, "magnetic_order": "none"}, "run_times": {"this_property": ["HSE06 single point with band energies, 2 runs (5 atoms): 13 s (32 k-points, bands at 2 k-points) and 17 s (75 k-points, bands at 5 k-points) on 16 vCPUs (Intel Xeon).", "HSE06+SOC single point with band energies (5 atoms, 32 k-points, bands at 2 k-points): 55 s on 16 vCPUs (Intel Xeon).", "Together these used 23 vCPU-minutes."]}}